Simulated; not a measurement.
{"formula": "RbC8", "space_group": "Fddd", "property": "the elastic constants, and the bulk, shear and Young's moduli, in HSE06", "method": {"name": "small strains in HSE06, starting from the crystal as relaxed in HSE06", "program": "dft", "run_in": "HSE06", "as_run": ["The DFT code strained the relaxed crystal in HSE06. Its stresses are corrected for a coarse k-mesh by runs of r²SCAN. r²SCAN has next to no gap there, so a second coarse mesh checks that correction."], "by_quantity": ["bulk modulus: HSE06, Hill's mean"], "in_general": "The crystal is relaxed in HSE06, with D3 dispersion if its ground state is in HSE06+D3 or has layers, chains or molecules, and strained slightly along each independent direction, in its magnetic order. Each cell's atoms are relaxed on a coarse k-mesh, and r²SCAN's change of stress on a fine one corrects for that, except in magnetic, correlated or nearly gapless insulators. The moduli are Hill's means at 0 K. The DFT code relaxes the crystal and each strained cell's atoms, and gives the stresses. Our own scripts combine them and fit the constants.", "caveats": ["Those differ slightly, which adds to the error of any difference between the runs, and can by itself fail a check."]}, "caution": "Some of these results are doubtful; see the notes after them.", "structure": {"origin_choice": 2, "cell": {"a": 4.945, "b": 8.565, "c": 22.543}, "sites": [["Rb", "8a", 0.125, 0.125, 0.125], ["C", "32h", 0.1249, 0.2917, 0], ["C", "32h", 0.125, 0.2916, 0.5007]], "relaxed_in": "HSE06", "starting_structure": "a calculated one from the Alexandria database"}, "values": {"bulk_modulus_in_HSE06_in_GPa": 106, "shear_modulus_in_HSE06_in_GPa": 75, "Young's_modulus_in_HSE06_in_GPa": 182}, "notes_on_the_results": {"notes": ["The DFT code strained the relaxed crystal in HSE06. Its stresses are corrected for a coarse k-mesh by runs of r²SCAN. r²SCAN has next to no gap there, so a second coarse mesh checks that correction.", "Elastic constants in GPa (atoms relaxed under strains of about 2%, x along a and y in the plane of a and b): C₁₁ = 635, C₁₂ = 86.8, C₁₃ = 8.3, C₂₂ = 635, C₂₃ = 8.7, C₃₃ = 45.9, C₄₄ = 5.8, C₅₅ = 5.1, C₆₆ = 274.", "A polycrystal, by Hill's mean: bulk modulus 106 GPa, shear modulus 75.0 GPa, Young's modulus 182 GPa, Poisson's ratio 0.21. The crystal is so anisotropic that the mean is only a rough guide, since Reuss's and Voigt's bounds put the bulk modulus between 42.3 and 169 GPa and the shear modulus between 12.2 and 138 GPa.", "With 96 k-points on the coarse mesh in place of 75, the bulk and shear moduli are 106 and 74.8 GPa, and single strains' stiffnesses move by up to 4%.", "Held at HSE06's lattice and not its own, and with its atoms relaxed, r²SCAN gives a bulk modulus of 107 GPa and a shear modulus of 73.9 GPa."], "on_the_method": {"caveats": ["With 96 k-points on the coarse mesh in place of 75, the bulk and shear moduli are 106 and 74.8 GPa, and single strains' stiffnesses move by up to 4%."]}}, "run_times": {"this_calculation": ["r²SCAN relaxation in a fixed cell for the elastic constants, 7 runs (18 atoms, 12×12×12 k-mesh): from 81 s to 2.5 min (both of those: 5 steps) on 16 vCPUs, summing to 12 min.", "HSE06 relaxation in a fixed cell for the elastic constants, 6 runs (18 atoms, 75 k-points): from 4.2 min (5 steps) to 7.9 min (4 steps) on 16 vCPUs, summing to 35 min.", "r²SCAN single point for the elastic constants, 12 runs (18 atoms): from 8 s (75 k-points) to 13 s (96 k-points) on 4 vCPUs (Intel Xeon), summing to 2.0 min.", "r²SCAN single point for the elastic constants, 6 runs (18 atoms, 12×12×12 k-mesh): 22 to 44 s each on 16 vCPUs (AMD EPYC), summing to 3.0 min.", "HSE06 single point for the elastic constants, 6 runs (18 atoms, 96 k-points): 78 s to 3.2 min each on 16 vCPUs, summing to 13 min.", "Together these used 17 vCPU-hours."]}}